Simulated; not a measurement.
{"material": "Au₅Sn with Co on 6 of 20 Au sites and Bi on 1 of 4 Sn sites", "family": "alloyed compounds of solder joints and wire bonds", "design": {"compound": "Au5Sn", "pad_additive": "Co", "pad_percent": 30, "solder_additive": "Bi", "solder_percent": 30}, "method": "r²SCAN with PAW at 550 eV and 0.25 eV of Methfessel–Paxton smearing, on a k-mesh that stands for a block about 54 Å wide (80 Å for cells of up to eight atoms). The cell and atoms are relaxed within their starting symmetry, from a measured structure or a listed one that a learned potential may have relaxed. Additives sit where the learned potential PET-MAD, by relaxing candidates, finds them lowest. The elements and rivals were relaxed beforehand in the same way. Where a crystal has no moments and its bands overlap by under 0.4 eV, its gap is given too, in r²SCAN and HSE06, without spin–orbit coupling.", "check_against_measurements": {"summary": "For plain compounds the change of volume passed its check against diffraction, where differences between two missed by 1.6 percentage points (root mean square, 106 crystals), or 2.1 for those of Fe and Co (19). So did an additive's effect on it in alloys without Fe or Co, missing by 0.8 in 10 series. The heat was compared with calorimetry on 52 crystals, and on 11 additions, whose effects it missed by 3.7 kJ for each mole of atoms, against a bar of 2.5, and the energy above rivals is unchecked.", "properties": {"change of volume": {"bar": "missed, with an error in an additive's effect of 1.01 percentage points in alloys with Fe or Co, the only ones that missed, against a bar of 1 and 1.7 for predicting no change", "least_change_taken_as_resolved": "2.2 percentage points"}, "heat of reaction": {"bar": "missed, with an error in a change of 11 kJ for each mole of atoms, against a bar of 8 and 27 for predicting no change", "least_change_taken_as_resolved": "11.1 kJ/mol of atoms"}}}, "no_result": "The electrons did not reach self-consistency.", "run_times": ["search of arrangements with the learned potential PET-MAD (24 atoms): 188 s on 16 vCPUs (Intel Xeon).", "a step, with no result: 3,304 s on 16 vCPUs (AMD EPYC)."]}